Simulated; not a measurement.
{"formula": "CaMg(CO3)2", "space_group": "R-3", "property": "the elastic constants, and the bulk, shear and Young's moduli", "method": {"name": "small strains, starting from the crystal as relaxed in vdW-DF3-opt2", "program": "VASP 6.6.1", "run_in": "vdW-DF3-opt2", "as_run": ["VASP strained the relaxed crystal, in vdW-DF3-opt2."], "by_quantity": ["bulk modulus: vdW-DF3-opt2, Hill's mean"], "in_general": "The cell is strained slightly along each independent direction, its atoms are relaxed, and the elastic constants are read from the stresses, in the ground state's own method and magnetic order. The moduli are Hill's means for a dense polycrystal at 0 K. They say how a perfect crystal gives at first, and nothing of when it yields or breaks. Our DFT code, VASP or ABINIT gives the forces and stresses, and our own scripts fit the constants to them. Outside our DFT code they also relax the atoms, and they correct VASP's stress for its cutoff."}, "notes": ["VASP strained the relaxed crystal, in vdW-DF3-opt2."], "values": {"bulk_modulus_in_GPa": 97, "shear_modulus_in_GPa": 47, "Young's_modulus_in_GPa": 121}, "structure": {"cell": {"a": 4.822, "c": 15.861}, "sites": [["Ca", "3a", 0, 0, 0], ["Mg", "3b", 0, 0, 0.5], ["C", "6c", 0, 0, 0.243], ["O", "18f", 0.0323, 0.2828, 0.2441]], "relaxed_in": "vdW-DF3-opt2", "starting_structure": "a measured one from the Crystallography Open Database"}, "notes_on_the_results": {"notes": ["Elastic constants in GPa (atoms relaxed under strains of about 1%, x along a and y in the plane of a and b): C₁₁ = 207, C₁₂ = 70.1, C₁₃ = 61.1, C₃₃ = 112, C₄₄ = 42.4, C₁₄ = 21.1, C₁₅ = −12.9.", "A polycrystal, by Hill's mean: bulk modulus 96.6 GPa, shear modulus 46.9 GPa, Young's modulus 121 GPa, Poisson's ratio 0.29."]}, "run_times": {"this_calculation": ["The learned potential PET-OMat, finite-difference Hessian to precondition DFT's relaxation, 4 runs (10 atoms): 8 to 9 s each on 4 vCPUs (Intel Xeon), summing to 35 s.", "VASP, vdW-DF3-opt2 relaxation in a fixed cell for the elastic constants, 4 runs (10 atoms, 196 k-points): from 2.2 min (2 steps) to 4.3 min (3 steps) on 16 vCPUs (AMD EPYC), summing to 15 min.", "Together these used 4.0 vCPU-hours."]}}